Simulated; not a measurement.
{"formula": "SrPdAl", "space_group": "Pnma", "property": "orbital make-up of the electronic states", "method": {"name": "r²SCAN, with Löwdin's projections of the states", "program": "our DFT code", "known_error": "In our tests on 61 crystals, our DFT code and VASP agreed within 0.05 eV on a centre and 1 point on a share nine times in ten, but another choice of orbitals often changes a share by 10 to 60% of itself, and typically moves a centre by 0.1 eV, or by 0.3 for an early metal's d and 0.7 for a metal's p."}, "notes": ["Our DFT code projects the states on free atoms' orbitals, made orthogonal by Löwdin's method, and our own script averages over energy, so counts and shares are approximate.", "A shell's centre is the mean energy of the middle 80% of its filled states, over all its element's atoms, and its marks are the means around their 10% and 90% points. Its count includes its share of the bonds, so a formally empty shell has one too.", "Energies are from the Fermi level, and states are counted down to −12 eV, or −17 for Al 3p. A shell may have gaps between its marks, so its centre is a mean and needn't be a level. Weight in a distant band can pull a mark far out, and the centre too.", "Densities of states are of both spins, and are converged to about 5%, except beside narrow peaks and in dips. Those at the Fermi level are averaged over about 0.1 eV, so beside a steep edge they take in its tail.", "The rest of the states lies in shells that aren't named, such as most elements' outer s, or in no orbital, as between the atoms. Most metals' empty p shells aren't projected on, so their neighbours' counts and shares take in part of that weight.", "The empty d shell of Sr is projected on for the shares, and not for the counts.", "The d shell of Sr is wide enough to take in part of the neighbours' states, so its weight at the Fermi level can be too high."], "caution": "The crystal's structure or ground state is in some doubt; see the notes after the results.", "structure": {"cell": {"a": 7.474, "b": 4.305, "c": 8.608}, "sites": [["Sr", "4c", 0.0322, 0.25, 0.179], ["Pd", "4c", 0.2922, 0.25, 0.8932], ["Al", "4c", 0.1308, 0.25, 0.5516]], "relaxed_in": "r²SCAN", "starting_structure": "a calculated one from the Alexandria database"}, "values": {"filled_shells": {"Pd 4d": {"electrons_per_atom": 9.5, "centre_eV": -3.29, "lower_mark_eV": -4.1, "upper_mark_eV": -2.5}, "Al 3p": {"electrons_per_atom": 2.4, "centre_eV": -2.29, "lower_mark_eV": -4.9, "upper_mark_eV": -0.2}}, "states_at_the_fermi_level_per_eV_per_atom": 0.46, "mean_states_per_eV_per_atom_in_ranges_from_the_fermi_level": {"−1.5 to 0 eV": 0.44, "−0.3 to 0 eV": 0.59, "0 to 0.3 eV": 0.43, "0 to 1.5 eV": 0.49}, "shares_at_the_fermi_level_percent": {"Al 3p": 45, "Sr 4d": 27, "Pd 4d": 13, "the rest": 14}, "states_at_the_fermi_level_per_eV_per_atom_of_its_element": {"Sr 4d": 0.38, "Pd 4d": 0.18, "Al 3p": 0.63}}, "ground_state": {"method": "r²SCAN", "program": "our DFT code", "energy_above_hull_meV_per_atom": 43, "magnetic_order": "none"}, "notes_on_the_results": {"notes": ["Within 1.5 eV of the Fermi level the density of states, per eV and atom and averaged over about 0.1 eV, is highest (0.64) at −0.20 eV. Within 1.5 eV of the Fermi level it is lowest (0.34) at −0.95 eV.", "The remaining notes are on the crystal's structure and ground state.", "Another structure of this formula, one built by analogy with a form of CaPdAl, in space group Pbcm, lies 30 meV per atom below the crystal."]}, "run_times": {"this_property": ["Our DFT code, r²SCAN single point with density of states, 2 runs (12 atoms, 160 k-points, 1,080-point k-mesh for the density of states): 28 to 31 s each on 16 vCPUs.", "Of these, the runs added for the analysis of the shells (methods run: r²SCAN) used 7.5 vCPU-minutes.", "Of these, the runs added for the analysis of the Fermi level (methods run: r²SCAN) used 8.3 vCPU-minutes.", "A calculation may also rest on runs that weren't added for it."]}}